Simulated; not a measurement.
{"formula": "Sr4Zn3Al", "space_group": "Pmm2", "property": "orbital make-up of the electronic states", "method": {"name": "r²SCAN, with Löwdin's projections of the states", "program": "our DFT code", "known_error": "In our tests on 61 crystals, our DFT code and VASP agreed within 0.05 eV on a centre and 1 point on a share nine times in ten, but another choice of orbitals often changes a share by 10 to 60% of itself, and typically moves a centre by 0.1 eV, or by 0.3 for an early metal's d and 0.7 for a metal's p."}, "notes": ["Our DFT code projects the states on free atoms' orbitals, made orthogonal by Löwdin's method, and our own script averages over energy, so counts and shares are approximate.", "A shell's centre is the mean energy of the middle 80% of its filled states, over all its element's atoms, and its marks are the means around their 10% and 90% points. Its count includes its share of the bonds, so a formally empty shell has one too.", "In our tests against measurement (in arXiv:1505.05245 and arXiv:2007.11150), r²SCAN put the d states of Zn and Cd 1.6 to 3.2 eV too high.", "Energies are from the Fermi level, and states are counted down to −17 eV. A shell may have gaps between its marks, so its centre is a mean and needn't be a level. Weight in a distant band can pull a mark far out, and the centre too.", "Densities of states are of both spins, and are converged to about 5%, except beside narrow peaks and in dips. Those at the Fermi level are averaged over about 0.1 eV, so beside a steep edge they take in its tail.", "The rest of the states lies in shells that aren't named, such as most elements' outer s, or in no orbital, as between the atoms. Most metals' empty p shells aren't projected on, so their neighbours' counts and shares take in part of that weight.", "The empty d shell of Sr is projected on for the shares, and not for the counts.", "The d shell of Sr is wide enough to take in part of the neighbours' states, so its weight at the Fermi level can be too high."], "caution": "The crystal's structure or ground state is in some doubt; see the notes after the results.", "structure": {"cell": {"a": 4.597, "b": 4.982, "c": 11.131}, "sites": [["Sr", "1a", 0, 0, 0], ["Sr", "1b", 0, 0.5, 0.4968], ["Sr", "1c", 0.5, 0, 0.2919], ["Sr", "1d", 0.5, 0.5, 0.7867], ["Zn", "1a", 0, 0, 0.6906], ["Zn", "1b", 0, 0.5, 0.1927], ["Zn", "1c", 0.5, 0, 0.5946], ["Al", "1d", 0.5, 0.5, 0.0966]], "relaxed_in": "r²SCAN", "starting_structure": "a calculated one from the Alexandria database"}, "values": {"filled_shells": {"Zn 3d": {"electrons_per_atom": 10.0, "centre_eV": -7.29, "lower_mark_eV": -7.6, "upper_mark_eV": -7.0}, "Al 3p": {"electrons_per_atom": 3.5, "centre_eV": -1.36, "lower_mark_eV": -3.9, "upper_mark_eV": -0.3}}, "states_at_the_fermi_level_per_eV_per_atom": 0.75, "mean_states_per_eV_per_atom_in_ranges_from_the_fermi_level": {"−1.5 to 0 eV": 0.58, "−0.3 to 0 eV": 0.7, "0 to 0.3 eV": 0.77, "0 to 1.5 eV": 0.77}, "shares_at_the_fermi_level_percent": {"Sr 4d": 57, "Al 3p": 13, "the rest": 30}, "states_at_the_fermi_level_per_eV_per_atom_of_its_element": {"Sr 4d": 0.85, "Zn 3d": 0.008, "Al 3p": 0.76}}, "ground_state": {"method": "r²SCAN", "program": "our DFT code", "energy_above_hull_meV_per_atom": 19, "magnetic_order": "ferromagnetic", "kind_of_order_is_decided_in_this_method": false}, "notes_on_the_results": {"notes": ["Within 1.5 eV of the Fermi level the density of states, per eV and atom and averaged over about 0.1 eV, is highest (0.98) at +1.15 eV. Within 1.5 eV of the Fermi level it is lowest (0.41) at −1.35 eV.", "The remaining notes are on the crystal's structure and ground state.", "DFT often gives a metal weak moments that the real one lacks, so this one's may not be real."]}, "run_times": {"this_property": ["Our DFT code, r²SCAN single point with density of states, 4 runs (8 atoms, 1,092-point k-mesh for the density of states, spin-polarised): from 96 s (224 k-points) to 2.9 min (660 k-points) on 16 vCPUs (AMD EPYC), summing to 9.3 min.", "Of these, the runs added for the analysis of the shells (methods run: r²SCAN) used 78 vCPU-minutes.", "Of these, the runs added for the analysis of the Fermi level (methods run: r²SCAN) used 71 vCPU-minutes.", "A calculation may also rest on runs that weren't added for it."]}}